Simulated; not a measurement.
{"formula": "FrTiCl3", "space_group": "C2/m", "property": "band gap and magnetic moments under pressure", "method": {"name": "r²SCAN+U+rVV10 (U = 1.4 eV on Ti), from cells of slightly less and more volume with the shape and atoms relaxed, at 0 K", "program": "dft", "known_error": "In our tests of r²SCAN on nine mostly stiff crystals without moments, the gap's dE/d ln V was on average 1.0 eV from the measured one and its dE/dP 7 meV per GPa, though a soft crystal's error per GPa can be many times that, and those tests say nothing of a magnet's slopes."}, "notes": ["The slopes leave out spin–orbit coupling, which can change them.", "The remaining notes are on the crystal's structure and ground state.", "The crystal's structure is within 0.1 Å of space group P6_3/mmc.", "Nearly all the compounds of Fr from which the hull is built are copies of like elements' compounds, so a missing competing phase is likelier than usual.", "In our tests on five chlorides and bromides, the gap in r²SCAN with a U was up to 1.5 eV too narrow.", "r²SCAN+U+rVV10 can choose the wrong magnetic order, or give one to a crystal that really has none.", "With a U, an order of the d orbitals can distort a crystal far more than it really does."], "caution": "The crystal's structure or ground state is in some doubt; see the notes after the results.", "structure": {"cell": {"a": 12.695, "b": 7.288, "c": 6.235, "beta": 90.19}, "sites": [["Fr", "4i", 0.3331, 0, 0.2484], ["Ti", "2a", 0, 0, 0], ["Ti", "2c", 0, 0, 0.5], ["Cl", "4i", 0.1597, 0, 0.7511], ["Cl", "8j", 0.0793, 0.2405, 0.2541]], "relaxed_in": "r²SCAN+U+rVV10 (U = 1.4 eV on Ti)", "starting_structure": "a guess, made by putting other elements into another crystal's structure, with its cell estimated from like compounds, by learned potentials and a fit to DFT's volumes"}, "values": {"gap_slope_with_pressure_meV_per_GPa": -73.0, "gap_slope_with_log_volume_eV": 1.44, "least_direct_gap_slope_with_log_volume_eV": 1.19, "log_moment_slope_with_log_volume": 0.02, "hydrostatic_bulk_modulus_GPa": 19.7}, "ground_state": {"method": "r²SCAN+U+rVV10", "program": "dft", "energy_above_hull_meV_per_atom": 0, "band_gap_eV": 1.85, "band_gap_with_spin_orbit_eV": 1.85, "magnetic_order": "antiferromagnetic", "kind_of_order_is_decided_in_this_method": false}, "notes_on_the_results": {"notes": ["With 2% less and more volume (steps of 0.02 in ln V), and the shape and atoms relaxed, in the same magnetic order, the pressure changes by +0.42 and −0.37 GPa, which is a bulk modulus of 19.7 GPa. Each 1% of volume changes a by 0.37%, b by 0.37% and c by 0.26%, and the angles too.", "The r²SCAN+U+rVV10 gap changes by −29 meV when squeezed and by +28 meV when stretched, so dE/d ln V is 1.44 eV and dE/dP is −73.0 meV per GPa.", "The least direct gap changes by −24 meV when squeezed and by +23 meV when stretched, so its dE/d ln V is 1.19 eV and its dE/dP is −60.4 meV per GPa.", "The integral of the spin density's size, which is 0.41 μB per atom, changes by −0.03% when squeezed and by +0.03% when stretched, so d ln m/d ln V is 0.02.", "The remaining notes are on the crystal's structure and ground state.", "The crystal's relaxation began in space group P6_3/mmc with 10 atoms in the primitive cell, and didn't keep that symmetry.", "The magnetic order is undecided, since the lowest states are too close to rank with confidence.", "The gap depends on the order: in r²SCAN+U+rVV10 and on the same k-points, another state, with a net moment of 2.0 μB per formula unit, has a gap that is 0.08 eV narrower."]}, "run_times": {"this_property": ["r²SCAN+U+rVV10 relaxation in a fixed cell, 7 runs (20 atoms, 72 k-points, spin-polarised): from 91 s (1 step) to 12 min (4 steps) on 16 vCPUs, summing to 29 min.", "r²SCAN+U+rVV10 single point with band energies, 3 runs (20 atoms, 72 k-points, bands at 41 k-points, spin-polarised): 35 to 92 s each on 16 vCPUs, summing to 3.5 min.", "Together these used 8.6 vCPU-hours."]}}